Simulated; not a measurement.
{"formula": "YSn2Ge", "space_group": "P4/mmm", "property": "plasma frequency and Fermi velocity", "method": {"name": "r²SCAN", "program": "The DFT code and BoltzTraP2 26.3.1", "known_error": "In our tests on 28 metals, its plasma frequencies missed the measured ones by 13% in the median and were mostly too high, most of all in the magnets Fe and FeSn, at 1.7 and 2.6 times the measured."}, "notes": ["BoltzTraP2 interpolated the bands from 504 irreducible k-points. The sums over the Fermi surface are at 300 K, without spin–orbit coupling. The plasma frequency is Drude's, unscreened. All electrons are taken to have one mean free path λ, which isn't calculated. Correlations that make electrons heavier are left out.", "The remaining notes are on the crystal's structure and ground state.", "r²SCAN puts grey tin, the reference for Sn, about 0.1 eV per atom too far below white tin, the metal (against the real difference in Mehl et al., arXiv:2010.07168). So a metal's formation energy can be about 0.1 eV too high for each Sn atom, as our fit to measured intermetallics also finds, with a wide scatter. That changes its energy above the hull only where elemental Sn is a competing phase."], "structure": {"cell": {"a": 4.447, "c": 4.837}, "sites": [["Y", "1a", 0, 0, 0], ["Sn", "2e", 0, 0.5, 0.5], ["Ge", "1c", 0.5, 0.5, 0]], "relaxed_in": "r²SCAN", "starting_structure": "a calculated one from the Alexandria database"}, "values": {"plasma_frequency_eV": 7.27, "rms_fermi_velocity_1e5_m_per_s": 10.2, "resistivity_times_mean_free_path_1e-16_ohm_m2": 10.2, "lowest_plasma_frequency_eV": 7.02, "highest_plasma_frequency_eV": 7.74, "resistivity_times_mean_free_path_along_best_axis_1e-16_ohm_m2": 9.3, "resistivity_times_mean_free_path_along_worst_axis_1e-16_ohm_m2": 10.6}, "ground_state": {"method": "r²SCAN", "program": "dft", "energy_above_hull_meV_per_atom": 150, "magnetic_order": "none"}, "notes_on_the_results": {"notes": ["The plasma frequency is 7.02 eV in the ab plane and 7.74 along c, with a root mean square of 7.27. On their own k-mesh, these sums have 0.47 states per eV and atom at the Fermi level.", "The resistivity times λ is 10.6 × 10⁻¹⁶ Ω m² in the ab plane and 9.30 along c, with a harmonic mean of 10.2."]}, "run_times": {"this_property": ["r²SCAN single point with band energies, 5 runs (4 atoms, 490 k-points): from 9 s (bands at 90 k-points) to 17 s (bands at 504 k-points) on 4 vCPUs (AMD EPYC), summing to 66 s.", "BoltzTraP2, band interpolation and Boltzmann transport, 3 runs (4 atoms, 4 bands): from 12 s (90 irreducible k-points) to 13 s (504 irreducible k-points) on 4 vCPUs (AMD EPYC), summing to 37 s.", "Together these used 6.9 vCPU-minutes."]}}